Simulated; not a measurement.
{"formula": "K2AuP", "space_group": "Cmcm", "property": "point defect", "of": {"defect": "Sr on K's site"}, "method": {"name": "r²SCAN+rVV10 supercell at one k-point, searched from several starting structures in PBEsol, corrected for its size, and set against HSE06's band edges", "program": "VASP 6.6.1, with our DFT code for the band edges and the permittivity, and pydefect 0.10.1 for the correction"}, "notes": ["Charges from +1 to −1 were calculated, in a supercell of 48 atoms whose images lie 9.7 Å apart. There, at one mean-value k-point, away from Γ, VASP relaxed ten defect structures with PBEsol, and then, with r²SCAN+rVV10, the best at each charge that the defect held. A relaxation stops, often at its first step in the second functional, once it is predicted to gain under 4 meV more in the first or 8 meV in the second, and that gain is counted. One that runs out of steps may have up to 50 meV left. The size correction (after Kumagai and Oba) uses a static permittivity of 7.5 to 15.5 by axis.", "Only the nearest neighbours are listed, so longer bonds may be left out.", "The remaining notes are on the crystal's structure and ground state.", "The gap in r²SCAN+rVV10 is typically 20 to 30% too narrow, by our tests."], "caution": "Some of these results are doubtful; see the notes after them.", "structure": {"cell": {"a": 9.68, "b": 7.396, "c": 6.086}, "sites": [["K", "8g", 0.1716, 0.3541, 0.25], ["Au", "4a", 0, 0, 0], ["P", "4c", 0, 0.7485, 0.25]], "relaxed_in": "r²SCAN+rVV10", "starting_structure": "a measured one from the Crystallography Open Database"}, "values": {"host_band_gap_eV": 1.49, "stable_charges": [1, 0], "transition_levels": [{"charges": "+1/0", "above_valence_band_eV": 1.46, "below_conduction_band_eV": 0.03, "kind": "shallow donor"}], "formation_energy_with_fermi_level_at_valence_band_top_eV": {"+1": -0.52, "0": 0.94}, "formation_energy_with_fermi_level_in_mid_gap_eV": 0.23, "growth_for_these_energies": {"favours_the_defect": "most", "chemical_potentials_from_elements_at_0_K_eV": {"Sr": -1.15, "K": -0.11}, "in_equilibrium_with": ["solid SrAu₂ from the Materials Project", "solid Sr₈AuP₅ from Alexandria"]}}, "ground_state": {"method": "r²SCAN+rVV10", "program": "our DFT code", "energy_above_hull_meV_per_atom": 0, "magnetic_order": "none"}, "notes_on_the_results": {"notes": ["Aligned by the mean electrostatic potential, HSE06's valence-band top lies 0.30 eV below r²SCAN+rVV10's, and its conduction-band bottom 0.08 eV above r²SCAN+rVV10's, whose gap is 1.11 eV with the supercell's settings. These values leave out spin–orbit coupling, which narrows the ground state's gap by 0.10 eV. Unless it is said below, a deep level stays put while those edges move, so its depth changes by that edge's shift.", "The level (+1/0) is shallow: no deeper state of its electron was found by a search that began in PBEsol, and a hydrogen-like model with a calculated band mass of 0.3 free-electron masses binds it by roughly 0.035 eV.", "At a charge of +1, it has 4 P at 3.10 to 3.28 Å, 4 Au at 3.30 to 3.73 Å and 5 K at 3.47 to 3.87 Å, where K had 4 P at 3.27 to 3.55 Å, 5 K at 3.32 to 3.73 Å and 4 Au at 3.45 to 3.69 Å.", "At a charge of −1 the extra electrons spread widely from each of the search's usual starting structures that settled in PBEsol, whose conduction band lies too low. So four distorted starting structures were relaxed again at a k-point where that band lies 0.50 eV higher. None gave a settled structure with those electrons localised in the gap. A DX centre isn't ruled out.", "With the Fermi level less than 0.52 eV above the valence-band top its energy is below zero, so it would form until it had pushed the Fermi level back."], "on_the_method": {"known_error": "Twenty donors' levels were 0.15 eV from measured ones on average, but the seven deeper than 0.1 eV were 0.4 off and the worst 1.4; formation energies were 0.5 eV off for Schottky and Frenkel pairs, nearly all in halides, and a like calculation of neutral oxygen vacancies was 0.8 eV off."}}, "run_times": {"this_property": ["Our DFT code, r²SCAN single point, 2 runs (8 atoms): 8 s (48 k-points) and 9 s (180 k-points) on 4 vCPUs (AMD EPYC).", "Our DFT code, r²SCAN single point with band energies, 2 runs (8 atoms, 48 k-points): 8 s (bands at 8 k-points) and 9 s (bands at 70 k-points) on 4 vCPUs (AMD EPYC).", "Our DFT code, HSE06 single point with band energies (8 atoms, 105 k-points, bands at 1 k-point): 71 s on 16 vCPUs (AMD EPYC).", "Our DFT code, r²SCAN single point with band energies (8 atoms, 105 k-points, bands at 4 k-points): 8 s on 4 vCPUs (AMD EPYC).", "Our DFT code, r²SCAN DFPT Γ-point phonons, permittivity and Born charges with their ground state (8 atoms, 5×5×5 k-mesh, further k-points of its own for the field's response): 44 s on 16 vCPUs (AMD EPYC).", "pydefect, finite-size charge corrections, 9 runs: 2 to 3 s each on 4 vCPUs (AMD EPYC), summing to 21 s.", "Its runs, timed or not, include those on the perfect crystal, and any on an element, but not those behind its hull of competing phases."]}}